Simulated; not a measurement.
{"material": "P-3m1 HfTe₂(0001) on P6₃/mmc La(0001)", "family": "joints between two conductors", "design": {"substrate": "La", "film": "HfTe2", "fit": 1}, "method": "One abrupt interface between two stoichiometric slabs in vacuum, at 0 K, with the film strained to the substrate. Indices are on the axes of each space group's standard setting. Each crystal was relaxed beforehand in r²SCAN+rVV10 in VASP. The learned potential PET-MAD ranked its faces and endings, and with D3 chose the arrangement, and but for magnetic metals and some other magnets set the film's thinning and inner displacements and each slab's far face, which DFT holds as they are. r²SCAN+rVV10 in our DFT code (PAW, 480 eV, dipole correction) relaxed up to 6 Å on each side of the interface, and the same atoms of each slab alone, for up to three pairs of endings. The values are those of the pair with the highest work of separation less the cost of its two cuts, which is the potential's less what the bare slabs gain in DFT.", "check_against_measurements": {"summary": "The works were compared with published values for 30 pairs. The 6 pairs of solid elements, whose values rest on estimated surface energies, were 0.27 J/m² off (root mean square), but the 24 of a metal on a carbide, nitride or boride, mostly measured as liquid drops and then raised by 28% (the median by which the solid metals' calculated surface energies exceed their liquids' measured surface tensions), were 1.3 J/m² too high on average, and their differences hardly beat predicting none (1.15 against 1.26 J/m²). The work functions of 41 faces, nearly all of elements, were 0.31 eV off, and 0.11 eV too low on average. Works between other compounds, and the distance, are unchecked. About a fifth of the library was added after this comparison: most of its magnets, ordered alloys and semimetals, every crystal of over 24 atoms, and those with Pr, Nd or a noble gas.", "properties": {"work of separation": {"bar": "missed, with an error in a change of 1.18 J/m², against a bar of 0.45 and 1.44 for predicting no change", "least_change_taken_as_resolved": "1.45 J/m²"}, "contact potential": {"bar": "missed, with an error in a change of 0.41 eV, against a bar of 0.30 and 0.82 for predicting no change", "least_change_taken_as_resolved": "0.45 eV"}}}, "warnings": ["Nothing tests how far the two crystals would react in time, or whether this interface could be grown. Other faces, endings or oxygen contents can give very different values."], "caution": "Some of these results are doubtful; see the notes after them.", "substrate": {"formula": "La", "space_group": "P6_3/mmc", "lattice_lengths_A": [3.75, 3.75, 11.956], "face": "(0001)", "cells_in_the_ending": 1, "outer_planes_before_relaxing": "La, La at 3.0 Å", "bare_work_function_eV": 3.34}, "film": {"formula": "HfTe2", "space_group": "P-3m1", "lattice_lengths_A": [3.964, 3.964, 6.768], "face": "(0001)", "cells_in_the_ending": 1, "outer_planes_before_relaxing": "Te, Hf at 1.7 Å", "on_the_relaxed_bare_face": "each element's outermost atom lies at a depth of 0.0 Å for Te and 1.8 Å for Hf", "note": "The lattice lengths are the unstrained crystal's, and the bare levels the strained film's.", "bare_work_function_eV": 4.8}, "fit": "12 cells of HfTe₂(0001) on 13 of La(0001), with [01-10] along [7-5-20], in 158.3 Å² and 124 atoms; the film is strained by −1.5% and −1.5% in the plane and +1.4% along its normal", "values": {"work_of_separation_J_per_m2": 1.61, "shortest_distance_across_A": 3.18, "contact_potential_eV": 1.46}, "standard_errors": {}, "definitions": {"work_of_separation_J_per_m2": "The energy to part the interface into two relaxed slabs, with the film still strained.", "shortest_distance_across_A": "The shortest distance between an atom of the substrate and one of the film.", "contact_potential_eV": "The film's work function less the substrate's, on the bare faces that join."}, "search": ["the learned potential PET-MAD, with D3's dispersion, relaxed 32 placings, and has a work of separation of 1.67 J/m² for this one", "La ends, before relaxing and in one cell of its face, in La, La at 3.0 Å", "HfTe₂ ends, before relaxing and in one cell of its face, in Te, Hf at 1.7 Å"], "other_endings": [], "bonding": "shortest distance across 3.18 Å (Te–La, the film's atom first); contacts within 1.17 times their covalent radii and 0.7 Å of both atoms' shortest: Te–La 23.4 per nm² at 3.18–3.73 Å", "structure": {"cell_A": [[-3.75, 12.991, 0.0], [-9.376, -9.743, 0.0], [0.0, 0.0, 35.84]], "symbols": "La La La La La La La La La La La La La La La La La La La La La La La La La La La La La La La La La La La La La La La La La La La La La La La La La La La La Te Hf Te Te Hf Te Te Hf Te Te Hf Te Te Hf Te Te Hf Te Te Hf Te Te Hf Te Te Hf Te Te Hf Te Te Hf Te Te Hf Te Te Hf Te Te Hf Te Te Hf Te Te Hf Te Te Hf Te Te Hf Te Te Hf Te Te Hf Te Te Hf Te Te Hf Te Te Hf Te Te Hf Te", "substrate_atoms": 52, "positions_from_the_learned_potential_A": [[-7.5, -4.34, 7.11], [-7.49, -6.51, 9.87], [-5.85, -4.99, 12.57], [-6.37, -5.85, 15.93], [-9.37, -1.09, 7.11], [-9.36, -3.26, 9.87], [-7.45, -2.07, 13.09], [-8.86, -3.23, 15.92], [-11.25, 2.16, 7.11], [-11.24, -0.01, 9.87], [-9.53, 1.11, 13.09], [-11.53, -0.48, 15.93], [-5.62, -1.09, 7.11], [-5.61, -3.26, 9.87], [-3.45, -2.34, 13.14], [-5.02, -2.27, 15.91], [-7.5, 2.16, 7.11], [-7.49, -0.01, 9.87], [-5.58, 0.91, 13.18], [-7.82, 0.45, 15.94], [-9.37, 5.41, 7.11], [-9.36, 3.24, 9.87], [-7.85, 3.9, 12.62], [-10.54, 3.3, 15.92], [-3.75, 2.16, 7.11], [-3.74, -0.01, 9.87], [-1.99, 1.07, 12.8], [-4.01, 1.54, 15.96], [-5.62, 5.41, 7.11], [-5.61, 3.24, 9.87], [-4.03, 4.07, 13.15], [-6.78, 3.93, 15.95], [-7.5, 8.65, 7.11], [-7.49, 6.48, 9.87], [-5.14, 7.44, 12.61], [-7.52, 6.49, 14.51], [-9.37, -7.58, 7.11], [-13.11, 3.24, 9.87], [-11.37, 4.66, 13.15], [-1.25, -0.97, 15.95], [-1.87, 5.41, 7.11], [-1.86, 3.24, 9.87], [-9.51, -5.48, 13.21], [-9.82, -7.06, 15.95], [-3.75, 8.65, 7.11], [-3.74, 6.48, 9.87], [-11.22, -2.3, 13.09], [-3.24, 5.46, 15.91], [-1.87, -1.09, 7.11], [-5.61, 9.73, 9.87], [-3.74, 10.92, 13.19], [-5.65, 8.42, 15.94], [-5.32, 5.95, 28.73], [-5.94, 8.11, 26.95], [-3.76, 7.58, 25.18], [-5.32, 5.96, 21.89], [-6.1, 7.98, 20.05], [-3.73, 7.59, 18.37], [-10.0, 1.08, 28.73], [-10.63, 3.24, 26.95], [-8.44, 2.71, 25.18], [-9.98, 1.09, 21.92], [-10.66, 3.23, 20.16], [-8.46, 2.66, 18.38], [-6.25, 2.17, 28.73], [-6.88, 4.32, 26.95], [-4.69, 3.79, 25.18], [-6.31, 2.26, 21.84], [-6.95, 4.54, 20.06], [-4.68, 3.77, 18.36], [-2.5, 3.25, 28.73], [-3.13, 5.4, 26.95], [-10.32, -4.87, 25.18], [-2.54, 3.23, 21.9], [-3.13, 5.41, 20.17], [-10.35, -4.86, 18.31], [-10.94, -2.71, 28.73], [-11.57, -0.55, 26.95], [-9.38, -1.08, 25.18], [-10.98, -2.68, 21.92], [-11.58, -0.47, 20.19], [-9.4, -1.09, 18.36], [-7.19, -1.62, 28.73], [-7.82, 0.53, 26.95], [-5.63, -0.0, 25.18], [-7.21, -1.66, 21.93], [-7.78, 0.49, 20.19], [-5.64, -0.03, 18.31], [-3.44, -0.54, 28.73], [-4.07, 1.62, 26.95], [-1.88, 1.08, 25.18], [-3.43, -0.56, 21.9], [-4.15, 1.57, 20.19], [-1.89, 1.08, 18.41], [-8.13, -5.41, 28.73], [-8.75, -3.26, 26.95], [-6.57, -3.79, 25.18], [-8.03, -5.42, 21.84], [-8.83, -3.27, 20.19], [-6.61, -3.77, 18.36], [-4.38, -4.33, 28.73], [-5.0, -2.17, 26.95], [-2.82, -2.71, 25.18], [-4.4, -4.32, 21.89], [-5.03, -2.16, 20.17], [-2.83, -2.68, 18.35], [-4.38, 9.74, 28.73], [-1.25, -1.09, 26.95], [-12.19, 1.62, 25.18], [-4.45, 9.66, 21.84], [-1.19, -1.13, 20.18], [-12.19, 1.64, 18.3], [-9.07, -9.2, 28.73], [-9.69, -7.04, 26.95], [-7.51, -7.58, 25.18], [-9.08, -9.17, 21.9], [-9.7, -6.95, 20.19], [-7.55, -7.6, 18.35], [-9.07, 4.87, 28.73], [-5.94, -5.96, 26.95], [-7.51, 6.49, 25.18], [-9.09, 4.86, 21.89], [-9.51, 6.98, 20.05], [-7.52, 6.5, 17.99]], "relaxed_positions_A": [[-7.5, -4.34, 7.11], [-7.49, -6.51, 9.87], [-5.94, -5.18, 12.63], [-6.2, -5.83, 16.16], [-9.37, -1.09, 7.11], [-9.36, -3.26, 9.87], [-7.37, -2.04, 12.99], [-8.79, -3.26, 16.02], [-11.25, 2.16, 7.11], [-11.24, -0.01, 9.87], [-9.55, 1.1, 13.02], [-11.62, -0.48, 16.02], [-5.62, -1.09, 7.11], [-5.61, -3.26, 9.87], [-3.61, -2.39, 13.13], [-5.05, -2.15, 16.05], [-7.5, 2.16, 7.11], [-7.49, -0.01, 9.87], [-5.47, 0.98, 12.93], [-7.76, 0.55, 16.01], [-9.37, 5.41, 7.11], [-9.36, 3.24, 9.87], [-7.54, 3.92, 12.63], [-10.64, 3.23, 16.06], [-3.75, 2.16, 7.11], [-3.74, -0.01, 9.87], [-1.87, 1.07, 12.96], [-4.03, 1.66, 16.03], [-5.62, 5.41, 7.11], [-5.61, 3.24, 9.87], [-4.01, 4.31, 13.11], [-6.87, 4.08, 16.16], [-7.5, 8.65, 7.11], [-7.49, 6.48, 9.87], [-5.25, 7.72, 12.64], [-7.51, 6.5, 14.64], [-9.37, -7.58, 7.11], [-13.11, 3.24, 9.87], [-11.09, 4.57, 13.11], [-1.29, -1.02, 16.03], [-1.87, 5.41, 7.11], [-1.86, 3.24, 9.87], [-9.53, -5.48, 12.95], [-9.72, -7.07, 16.02], [-3.75, 8.65, 7.11], [-3.74, 6.48, 9.87], [-11.17, -2.31, 13.0], [-3.14, 5.46, 16.04], [-1.87, -1.09, 7.11], [-5.61, 9.73, 9.87], [-3.74, 11.01, 12.93], [-5.75, 8.31, 16.16], [-5.34, 5.98, 28.86], [-5.96, 8.13, 27.08], [-3.78, 7.6, 25.31], [-5.33, 5.97, 22.01], [-5.99, 8.12, 20.26], [-3.71, 7.59, 18.5], [-10.02, 1.1, 28.86], [-10.65, 3.26, 27.08], [-8.46, 2.73, 25.31], [-10.01, 1.11, 22.08], [-10.67, 3.25, 20.32], [-8.5, 2.67, 18.5], [-6.27, 2.19, 28.86], [-6.9, 4.34, 27.08], [-4.71, 3.81, 25.31], [-6.28, 2.2, 22.02], [-6.91, 4.38, 20.26], [-4.65, 3.8, 18.49], [-2.52, 3.27, 28.86], [-3.15, 5.43, 27.08], [-10.34, -4.85, 25.31], [-2.52, 3.27, 22.08], [-3.09, 5.43, 20.33], [-10.31, -4.87, 18.45], [-10.96, -2.68, 28.86], [-11.59, -0.53, 27.08], [-9.4, -1.06, 25.31], [-10.96, -2.68, 22.09], [-11.53, -0.52, 20.33], [-9.39, -1.06, 18.44], [-7.21, -1.6, 28.86], [-7.84, 0.56, 27.08], [-5.65, 0.02, 25.31], [-7.21, -1.62, 22.08], [-7.84, 0.52, 20.33], [-5.64, 0.04, 18.47], [-3.46, -0.52, 28.86], [-4.09, 1.64, 27.08], [-1.9, 1.1, 25.31], [-3.46, -0.52, 22.07], [-4.07, 1.64, 20.34], [-1.89, 1.1, 18.49], [-8.15, -5.39, 28.86], [-8.77, -3.23, 27.08], [-6.59, -3.77, 25.31], [-8.13, -5.39, 22.03], [-8.8, -3.2, 20.32], [-6.61, -3.71, 18.5], [-4.4, -4.31, 28.86], [-5.02, -2.15, 27.08], [-2.84, -2.69, 25.31], [-4.4, -4.32, 22.03], [-5.04, -2.13, 20.33], [-2.85, -2.63, 18.49], [-4.4, 9.77, 28.86], [-1.27, -1.07, 27.08], [-12.21, 1.64, 25.31], [-4.4, 9.73, 22.02], [-1.26, -1.06, 20.34], [-12.23, 1.63, 18.47], [-9.09, -9.18, 28.86], [-9.71, -7.02, 27.08], [-7.53, -7.56, 25.31], [-9.09, -9.18, 22.08], [-9.71, -7.02, 20.33], [-7.55, -7.6, 18.48], [-9.09, 4.89, 28.86], [-5.96, -5.94, 27.08], [-7.53, 6.52, 25.31], [-9.08, 4.89, 22.03], [-9.69, 7.04, 20.26], [-7.53, 6.51, 18.37]], "largest_force_eV_per_A": 0.075}, "notes_on_the_results": {"warnings": ["HfTe₂ has few states at its Fermi level, which its faces, strain or doping can therefore move, and it's calculated without spin–orbit coupling.", "The joined cell has rearranged, moving an atom of La in La by 1.7 Å, and another search could end elsewhere.", "In the joined cell, through much of the slab of La, some distances between neighbours have changed by about 0.3 Å beyond any strain, so it may no longer have the structure that is named."]}, "run_times": ["structure search with the learned potential PET-MAD and D3 (124 atoms): 288 s on 16 vCPUs (AMD EPYC).", "r²SCAN+rVV10 relaxation of a slab in our DFT code, 2 runs (72 to 124 atoms): 66 to 1,853 s each on 16 vCPUs (AMD EPYC).", "r²SCAN+rVV10 single point of a slab in our DFT code (124 atoms): 426 s on 60 vCPUs (Intel Xeon).", "r²SCAN+rVV10 relaxation of a slab in our DFT code (52 atoms): 243 s on 16 vCPUs (AMD EPYC).", "r²SCAN+rVV10 single point of a slab in our DFT code (52 atoms): 316 s on 16 vCPUs (AMD EPYC).", "r²SCAN+rVV10 single point of a slab in our DFT code (72 atoms): 191 s on 16 vCPUs (AMD EPYC)."]}